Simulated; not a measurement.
{"formula": "Bi2Ga2Al2O9", "space_group": "Pbam", "property": "Bader charges", "method": {"name": "r²SCAN, with Bader's analysis of the density", "program": "our DFT code", "known_error": "In our tests on over 100 crystals, our DFT code's and VASP's mean charges of an element differed by 0.01 e in the median, and by about 0.3 e at most, in perchlorates, where our DFT code's match a calculation with all the electrons."}, "notes": ["Sites are numbered by element in the order of the structure's list, and are given only where an element's atoms differ by 0.05 e or more.", "A Bader charge is not an oxidation state: in a salt it's usually smaller, and in an alloy it also counts how the atoms share the space.", "Our own script averages the atoms' charges, and gives any maximum of the density on a bond between two like atoms of a non-metal or metalloid to those atoms.", "The values leave out spin–orbit coupling.", "The remaining notes are on the crystal's structure and ground state.", "With spin–orbit coupling a gap in r²SCAN is usually too narrow, so it needn't be nearer the real one than the gap without."], "caution": "The crystal's structure or ground state is in some doubt; see the notes after the results.", "structure": {"cell": {"a": 7.866, "b": 8.198, "c": 5.763}, "sites": [["Bi", "4g", 0.1695, 0.3347, 0], ["Ga", "4h", 0.1527, 0.6648, 0.5], ["Al", "4e", 0, 0, 0.2578], ["O", "2d", 0, 0.5, 0.5], ["O", "4g", 0.1407, 0.0715, 0], ["O", "4h", 0.1284, 0.0893, 0.5], ["O", "8i", 0.1294, 0.8001, 0.2438]], "relaxed_in": "r²SCAN", "starting_structure": "a calculated one from the Materials Project"}, "values": {"mean_charges_e": {"Bi": 1.92, "Ga": 1.97, "Al": 2.59, "O": -1.44}, "charges_of_unlike_sites_e": {"O1": -1.37, "O2": -1.49, "O3": -1.55, "O4": -1.38}, "mean_basin_volumes_Å3": {"Bi": 20.2, "Ga": 8.5, "Al": 3.2, "O": 13.6}}, "ground_state": {"method": "r²SCAN", "program": "our DFT code", "energy_above_hull_meV_per_atom": 0, "magnetic_order": "none"}, "notes_on_the_results": {"notes": ["The remaining notes are on the crystal's structure and ground state.", "Learned potentials relaxed some other structures of this formula and put them higher, and DFT didn't calculate them, so one may still be lower.", "Without spin–orbit coupling, a wide gap in r²SCAN of an oxide of Bi is typically within about 10% of the measured edge of absorption."]}, "run_times": {"this_property": ["Our DFT code, r²SCAN single point with Bader charges (30 atoms, 120 k-points): 16 s on 16 vCPUs (AMD EPYC)."]}}